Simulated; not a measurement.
{"formula": "Zn0.75Pt0.25O", "space_group": "P6_3mc", "property": "random alloy", "of": {"alloy": "Zn1-xPtxO", "x": 0.25}, "method": {"name": "r²SCAN on a special quasirandom cell of 64 atoms, at 0 K and without the entropy of mixing; the gap is HSE06's without spin–orbit coupling, from that cell's highest filled level to its lowest empty one", "program": "The DFT code, and icet 4.0 for the arrangement", "known_error": "In our tests on nine compounds of Pd, Pt or Ir without moments, none an oxide, fluoride or chloride, HSE06 missed the measured gap by 0.3 eV on average, either way."}, "notes": ["The gap is that of one small arrangement, whose outermost levels may lie on a few atoms, so it can differ in a larger cell.", "Spin–orbit coupling is left out, which may narrow the gap.", "The distances are means over each shared site's 4 nearest atoms in the structure that is given, and leave out any bond that the cell has formed since.", "The formation energy is relative to hcp Zn, fcc Pt and O₂ molecules."], "caution": "Some of these results are doubtful; see the notes after them.", "structure": {"cell": {"a": 3.238, "c": 5.383}, "sites": [[{"Zn": 0.75, "Pt": 0.25}, "2b", "1/3", "2/3", 0], ["O", "2b", "1/3", "2/3", 0.36]], "relaxed_in": "r²SCAN", "starting_structure": "one between the relaxed ZnO and PtO, both begun in the structure of ZnO, which is a measured one from the Crystallography Open Database"}, "values": {"band_gap_eV": 0.67, "mixing_energy_meV_per_atom": 54.4, "interaction_parameter_eV_per_shared_site": 0.58, "formation_energy_eV_per_atom": -1.124, "density_g_per_cm3": 7.74, "volume_Å3_per_atom": 12.21, "volume_above_vegards_law_percent": 1.4, "mean_lengths_of_the_given_structures_bonds_Å": {"Zn–O": 2.0, "Pt–O": 2.18}}, "ground_state": {"method": "r²SCAN", "program": "dft", "energy_above_hull_meV_per_atom": 234}, "notes_on_the_results": {"notes": ["The cell didn't keep the structure that is given, since its atoms moved up to 1.2 Å from their sites, so its values are those of a distorted form.", "PtO keeps this space group, but differs much from ZnO in its atoms' places or its cell's shape, and the mixing energy and Vegard's law are taken from that form.", "By a learned potential, PtO would distort in this structure and gain 281 meV per atom. Its energy and volume leave that out, while the alloy's cell was free to distort, so the mixing energy may be too low, and the departure from Vegard's law may be the distortion's.", "Among measured and predicted phases the hull is of ZnO (P6_3mc), ZnPt3O6 (Cmmm) and Pt, and lies 180 meV per atom below those end members.", "Neither end member was found to have moments, and the cell was calculated without spin. Another cell, which was started with parallel spins on Pt, gave a mixing energy of 54.8 meV per atom, at x = 0.25.", "Two Pt atoms in the cell lie only 2.41 Å apart, against 2.88 for the nearest two of Zn, so its values may be those of bonded pairs.", "The structure is the supercell's average, in ZnO's symmetry, and the atoms lie up to 1.19 Å from its sites. A learned potential took the relaxation's first steps, and DFT finished it."]}, "run_times": {"this_property": ["r²SCAN single point, 2 runs (4 atoms): 5 s (1,008 k-points) and 6 s (245 k-points, spin-polarised) on 4 vCPUs (Intel Xeon).", "r²SCAN relaxation (4 atoms, 245 k-points, 4 steps): 5 s on 4 vCPUs (Intel Xeon).", "r²SCAN single point with band energies, 2 runs (4 atoms, 245 k-points): 4 s (bands at 3 k-points) and 6 s (bands at 125 k-points) on 4 vCPUs (Intel Xeon).", "The learned potential PET-MAD, first guess at the structure, which DFT may not use (4 atoms): 17 s on 4 vCPUs (AMD EPYC).", "r²SCAN single point, 10 runs: from 5 s (4 atoms, 400 k-points, spin-polarised, light settings) to 11 s (8 atoms, 200 k-points, spin-polarised, light settings) on 4 vCPUs (AMD EPYC), summing to 74 s.", "r²SCAN single point, 2 runs (64 atoms, 5×5×5 k-mesh): 2.7 min and 5.5 min (spin-polarised) on 16 vCPUs (AMD EPYC).", "r²SCAN relaxation, 3 runs (4 atoms): from 8 s (400 k-points, 4 steps) to 11 s (320 k-points, 10 steps) on 4 vCPUs (AMD EPYC), summing to 29 s.", "r²SCAN relaxation, 3 runs (6 steps): from 14 s (4 atoms, 5,290 k-points) to 9.9 min (64 atoms, 4×4×4 k-mesh, spin-polarised) on 16 vCPUs (AMD EPYC), summing to 14 min.", "r²SCAN single point with band energies (4 atoms, 1,176 k-points, bands at 356 k-points): 13 s on 4 vCPUs (AMD EPYC).", "r²SCAN single point with band energies, 2 runs (64 atoms, 3×3×3 k-mesh): 67 s (bands at 23 k-points) and 2.5 min (bands at 125 k-points) on 16 vCPUs (AMD EPYC).", "The learned potential PET-OMat, relaxations of the shaken end members, with the choice of their supercell (64 atoms): 3.1 min on 4 vCPUs (AMD EPYC).", "icet and the learned potential PET-OMat, search for a special quasirandom structure, and its relaxation to start DFT from (64 atoms): 86 s on 4 vCPUs (AMD EPYC).", "r²SCAN relaxation, unconverged, 2 runs (64 atoms, 4×4×4 k-mesh): 2.7 min (7 steps) and 8.8 min (spin-polarised, 6 steps) on 16 vCPUs (AMD EPYC).", "HSE06 single point with band energies, 2 runs (64 atoms, 12 k-points): 94 s (bands at 1 k-point) and 2.9 min (bands at 7 k-points) on 32 vCPUs (AMD EPYC).", "HSE06 single point (64 atoms, 12 k-points): 76 s on 32 vCPUs (AMD EPYC).", "Together these used 13 vCPU-hours.", "Its runs, timed or not, include those on its pure end members."]}}